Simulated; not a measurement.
{"pair": "K–Ge", "atomic_numbers": [19, 32], "series": ["Short-range repulsion between K and another atom", "Short-range repulsion between Ge and another atom"], "about": "The energy of two neutral atoms as they're pushed together, over that of the separate atoms in the same method. It sets how an ion scatters and slows in plasma etching, sputtering and implantation. Each value is that of the lowest electronic state found with the nuclei at rest. A real collision can be too fast to stay in that state, and can eject electrons, and in a solid the neighbours change the last few eV.", "method": "All-electron calculations in PySCF, spin-unrestricted, with scalar relativity (spin-free X2C), Gaussian nuclei, density fitting and no spin–orbit coupling. The basis is Dyall's uncontracted all-electron triple-zeta one, to which we added even-tempered diffuse functions, and d and f functions in its gaps. It has no counterpoise correction. Of the functionals, r²SCAN is the main one, and only ωB97M-V has a term for dispersion.", "search": "At each distance r²SCAN searched the spins and the numbers of filled σ, π, δ and φ orbitals, in the like double-zeta basis, with real orbitals and the symmetry C2v. It moved one electron at a time, tried the neighbouring distances' configurations and orbitals, and tried opposite spins on the two atoms. The other methods ranked up to twelve of its configurations within 2 eV of its lowest, in that basis. Its own lowest few and each of theirs were then run in the triple-zeta basis, where each method gives its lowest. They all start from r²SCAN's orbitals, so they can miss a state that it puts higher or lacks, as where Hartree–Fock would part the two spins further, or slide into another of the same symmetry. No solution's stability was tested, so one may be a saddle point, and too high. For each free atom, up to eight within 2 eV were run in every method. A d-block atom was also run from every high-spin filling of its s and d orbitals, and of their hybrids. Under about 100 eV, Hartree–Fock then made a like search of its own for the pair, and gives the lower of its two results. MP2 and CCSD(T) weren't run on that search's states.", "correlated_methods": "CCSD(T) is unrestricted MP2 in the triple-zeta basis, plus the difference between CCSD(T) and MP2 in the double-zeta one, without its highest empty orbitals. For the pair it's the lowest over the configurations that are lowest in r²SCAN, ωB97M-V or MP2. A run with an amplitude over 0.6 has broken down, and isn't counted, for the pair or for an atom. CCSD(T) also needs the same Hartree–Fock determinant in both bases. So under 100 eV it isn't given where a jump in the difference between their MP2 correlation energies suggests otherwise, as at about 0.2% of points. MP2 and CCSD(T) correlate the outer 31 of the 51 electrons, and are given only at distances where a gap still lies between those and the rest. In MP2 tests of four heavy pairs that freeze shallow shells, that raised the repulsion by up to 4% at 20 to 110 eV, and by up to 16% at a few eV.", "formulas": "ZBL, Kr–C and Molière aren't calculations of this pair. They're the general screened Coulomb formulas that simulators of sputtering and implantation use, with the last two on Firsov's screening length, as in SDTrimSP's manual (Mutzke et al., report IPP 2019-02).", "numerical_checks": "A sample of 89 pairs was searched again, about twice as widely. Atoms with open d shells are the hardest to search, and there is one such atom in 39 of those pairs, and two in 14. Of the sample's 1845 distances, the second search was over 0.05 eV lower at 5 (at worst by 0.08 eV, for Mg–La at 2.2 Å, or 4% of its energy of 2.11 eV), and the first at 4 (at worst by 0.12 eV, for Br–Zr at 2 Å, or 7.1% of its energy of -1.67 eV). At 24 test geometries of 12 pairs, a much finer grid, exact integrals on the same density, and dropping fewer nearly dependent functions each moved r²SCAN's repulsion by at most 0.004 eV, and at most 0.7%.", "lab_check": "This sort of pair hasn't been checked against measurements, which we have only for pairs of noble gases. Pairs of noble gases missed our check against 26 curves of 14 pairs, which were fitted to the scattering of fast beams between 1954 and 1974, and mostly come from one review (Leonas, Sov. Phys. Usp. 15, 266 (1973)). At the middles of those curves, from 0.4 to 78 eV, r²SCAN's closest approach is off by a mean 5.4% (the mark was 5%, the signed mean is +3.7% and the worst 13%), CCSD(T)'s by 5.4% and the ZBL formula's by 9.7%. In its changes between pairs, of a mean 0.61 Å, r²SCAN is off by 21% (the mark was a third), with the right sign in 219 of the 222 over 0.1 Å.", "free_atoms_in_r²SCAN": {"K": {"spin": 1, "highest_filled_level_eV": -2.59}, "Ge": {"spin": 2, "highest_filled_level_eV": -4.69}}, "energies_eV": [{"distance_Å": 0.2, "r²SCAN": 11237.3, "LDA": 11215.1, "PBE0": 11233.4, "ωB97M-V": 11239.0, "Hartree–Fock": 11252.2, "MP2": 11247.0, "CCSD(T)": 11247.3, "ZBL": 10996.6, "Kr–C": 11008.0, "Molière": 10677.8}, {"distance_Å": 0.25, "r²SCAN": 6864.0, "LDA": 6847.1, "PBE0": 6861.2, "ωB97M-V": 6865.7, "Hartree–Fock": 6873.2, "MP2": 6870.9, "CCSD(T)": 6870.7, "ZBL": 6796.6, "Kr–C": 6879.2, "Molière": 6808.6}, {"distance_Å": 0.3, "r²SCAN": 4436.6, "LDA": 4423.0, "PBE0": 4434.5, "ωB97M-V": 4438.0, "Hartree–Fock": 4443.7, "MP2": 4441.4, "CCSD(T)": 4441.0, "ZBL": 4445.1, "Kr–C": 4548.7, "Molière": 4635.4}, {"distance_Å": 0.35, "r²SCAN": 3027.3, "LDA": 3015.7, "PBE0": 3025.6, "ωB97M-V": 3028.7, "Hartree–Fock": 3033.6, "MP2": 3031.5, "CCSD(T)": 3031.1, "ZBL": 3031.7, "Kr–C": 3130.2, "Molière": 3303.9}, {"distance_Å": 0.4, "r²SCAN": 2165.7, "LDA": 2155.6, "PBE0": 2164.4, "ωB97M-V": 2167.1, "Hartree–Fock": 2172.0, "MP2": 2169.9, "CCSD(T)": 2169.6, "ZBL": 2136.6, "Kr–C": 2220.1, "Molière": 2433.3}, {"distance_Å": 0.45, "r²SCAN": 1591.4, "LDA": 1582.4, "PBE0": 1590.8, "ωB97M-V": 1593.3, "Hartree–Fock": 1599.9, "MP2": 1596.2, "CCSD(T)": 1596.4, "ZBL": 1546.1, "Kr–C": 1613.1, "Molière": 1835.5}, {"distance_Å": 0.5, "r²SCAN": 1155.4, "LDA": 1148.4, "PBE0": 1155.0, "ωB97M-V": 1157.0, "Hartree–Fock": 1160.9, "MP2": 1158.2, "CCSD(T)": 1158.2, "ZBL": 1143.3, "Kr–C": 1195.6, "Molière": 1409.5}, {"distance_Å": 0.6, "r²SCAN": 625.2, "LDA": 620.5, "PBE0": 625.2, "ωB97M-V": 626.7, "Hartree–Fock": 629.2, "MP2": 626.9, "CCSD(T)": 627.1, "ZBL": 658.2, "Kr–C": 689.2, "Molière": 863.2}, {"distance_Å": 0.7, "r²SCAN": 369.7, "LDA": 366.1, "PBE0": 370.0, "ωB97M-V": 371.1, "Hartree–Fock": 373.7, "MP2": 371.2, "CCSD(T)": 371.4, "ZBL": 399.1, "Kr–C": 417.9, "Molière": 547.1}, {"distance_Å": 0.8, "r²SCAN": 235.3, "LDA": 232.3, "PBE0": 235.7, "ωB97M-V": 236.7, "Hartree–Fock": 239.7, "MP2": 236.7, "CCSD(T)": 237.1, "ZBL": 251.5, "Kr–C": 263.4, "Molière": 354.9}, {"distance_Å": 0.9, "r²SCAN": 156.1, "LDA": 153.3, "PBE0": 156.5, "ωB97M-V": 157.2, "Hartree–Fock": 161.1, "MP2": 157.1, "CCSD(T)": 157.7, "ZBL": 163.3, "Kr–C": 171.0, "Molière": 234.1}, {"distance_Å": 1.0, "r²SCAN": 104.6, "LDA": 102.1, "PBE0": 105.0, "ωB97M-V": 105.6, "Hartree–Fock": 109.7, "MP2": 105.5, "CCSD(T)": 106.2, "ZBL": 108.6, "Kr–C": 113.6, "Molière": 156.4}, {"distance_Å": 1.1, "r²SCAN": 69.99, "LDA": 67.87, "PBE0": 70.48, "ωB97M-V": 70.92, "Hartree–Fock": 74.81, "MP2": 70.9, "CCSD(T)": 71.54, "ZBL": 73.73, "Kr–C": 76.86, "Molière": 105.6}, {"distance_Å": 1.2, "r²SCAN": 46.82, "LDA": 45.01, "PBE0": 47.27, "ωB97M-V": 47.62, "Hartree–Fock": 51.13, "MP2": 47.69, "CCSD(T)": 48.21, "ZBL": 50.95, "Kr–C": 52.72, "Molière": 71.87}, {"distance_Å": 1.3, "r²SCAN": 31.45, "LDA": 29.9, "PBE0": 31.86, "ωB97M-V": 32.13, "Hartree–Fock": 35.23, "MP2": 32.27, "CCSD(T)": 32.67, "ZBL": 35.77, "Kr–C": 36.57, "Molière": 49.27}, {"distance_Å": 1.4, "r²SCAN": 21.3, "LDA": 19.97, "PBE0": 21.68, "ωB97M-V": 21.88, "Hartree–Fock": 24.64, "MP2": 22.08, "CCSD(T)": 22.38, "ZBL": 25.48, "Kr–C": 25.59, "Molière": 33.98}, {"distance_Å": 1.5, "r²SCAN": 14.57, "LDA": 13.42, "PBE0": 14.91, "ωB97M-V": 15.07, "Hartree–Fock": 17.55, "MP2": 15.31, "CCSD(T)": 15.53, "ZBL": 18.4, "Kr–C": 18.04, "Molière": 23.55}, {"distance_Å": 1.6, "r²SCAN": 10.05, "LDA": 9.042, "PBE0": 10.37, "ωB97M-V": 10.48, "Hartree–Fock": 12.74, "MP2": 10.76, "CCSD(T)": 10.92, "ZBL": 13.45, "Kr–C": 12.79, "Molière": 16.4}, {"distance_Å": 1.8, "r²SCAN": 4.835, "LDA": 4.036, "PBE0": 5.094, "ωB97M-V": 5.145, "Hartree–Fock": 7.059, "MP2": 5.444, "CCSD(T)": 5.524, "ZBL": 7.432, "Kr–C": 6.523, "Molière": 8.038}, {"distance_Å": 2.0, "r²SCAN": 2.256, "LDA": 1.61, "PBE0": 2.459, "ωB97M-V": 2.451, "Hartree–Fock": 4.064, "MP2": 2.75, "CCSD(T)": 2.772, "ZBL": 4.269, "Kr–C": 3.375, "Molière": 3.99}, {"distance_Å": 2.2, "r²SCAN": 0.495, "LDA": 0.1, "PBE0": 0.675, "ωB97M-V": 0.85, "Hartree–Fock": 1.789, "MP2": 0.776, "CCSD(T)": 0.913, "ZBL": 2.531, "Kr–C": 1.766, "Molière": 2.001}, {"distance_Å": 2.4, "r²SCAN": -0.662, "LDA": -0.918, "PBE0": -0.489, "ωB97M-V": -0.355, "Hartree–Fock": 0.376, "MP2": -0.435, "CCSD(T)": -0.32, "ZBL": 1.54, "Kr–C": 0.932, "Molière": 1.011}, {"distance_Å": 2.6, "r²SCAN": -1.293, "LDA": -1.445, "PBE0": -1.117, "ωB97M-V": -1.006, "Hartree–Fock": -0.432, "MP2": -1.087, "CCSD(T)": -0.994, "ZBL": 0.956, "Kr–C": 0.496, "Molière": 0.515}], "closest_approach": {"about": "The turning point of a head-on collision with that energy in the centre-of-mass frame, by interpolating each method's energies.", "values": [{"energy_eV": 1, "distance_Å": {"r²SCAN": 2.134, "LDA": 2.071, "PBE0": 2.157, "ωB97M-V": 2.179, "Hartree–Fock": 2.299, "MP2": 2.172, "CCSD(T)": 2.189, "ZBL": 2.581, "Kr–C": 2.378, "Molière": 2.403}, "formulas'_errors_in_%_of_r²SCAN's_distance": {"ZBL": 21.0, "Kr–C": 11.4, "Molière": 12.6}, "of_the_methods_but_Hartree–Fock": {"spread_in_%_of_r²SCAN's_distance": 5.5, "against_ZBL": "all stop the atoms closer together"}}, {"energy_eV": 3, "distance_Å": {"r²SCAN": 1.932, "LDA": 1.871, "PBE0": 1.951, "ωB97M-V": 1.949, "Hartree–Fock": 2.084, "MP2": 1.978, "CCSD(T)": 1.98, "ZBL": 2.134, "Kr–C": 2.036, "Molière": 2.082}, "formulas'_errors_in_%_of_r²SCAN's_distance": {"ZBL": 10.4, "Kr–C": 5.4, "Molière": 7.8}, "of_the_methods_but_Hartree–Fock": {"spread_in_%_of_r²SCAN's_distance": 5.6, "against_ZBL": "all stop the atoms closer together"}}, {"energy_eV": 10, "distance_Å": {"r²SCAN": 1.601, "LDA": 1.574, "PBE0": 1.61, "ωB97M-V": 1.613, "Hartree–Fock": 1.68, "MP2": 1.621, "CCSD(T)": 1.625, "ZBL": 1.698, "Kr–C": 1.673, "Molière": 1.738}, "formulas'_errors_in_%_of_r²SCAN's_distance": {"ZBL": 6.0, "Kr–C": 4.4, "Molière": 8.6}, "of_the_methods_but_Hartree–Fock": {"spread_in_%_of_r²SCAN's_distance": 3.2, "against_ZBL": "all stop the atoms closer together"}}, {"energy_eV": 30, "distance_Å": {"r²SCAN": 1.312, "LDA": 1.299, "PBE0": 1.316, "ωB97M-V": 1.318, "Hartree–Fock": 1.344, "MP2": 1.319, "CCSD(T)": 1.322, "ZBL": 1.351, "Kr–C": 1.355, "Molière": 1.434}, "formulas'_errors_in_%_of_r²SCAN's_distance": {"ZBL": 3.0, "Kr–C": 3.3, "Molière": 9.3}, "of_the_methods_but_Hartree–Fock": {"spread_in_%_of_r²SCAN's_distance": 1.8, "against_ZBL": "all stop the atoms closer together"}}, {"energy_eV": 100, "distance_Å": {"r²SCAN": 1.011, "LDA": 1.005, "PBE0": 1.012, "ωB97M-V": 1.014, "Hartree–Fock": 1.024, "MP2": 1.014, "CCSD(T)": 1.015, "ZBL": 1.021, "Kr–C": 1.032, "Molière": 1.114}, "formulas'_errors_in_%_of_r²SCAN's_distance": {"ZBL": 1.0, "Kr–C": 2.1, "Molière": 10.2}, "of_the_methods_but_Hartree–Fock": {"spread_in_%_of_r²SCAN's_distance": 1.0, "against_ZBL": "all stop the atoms closer together"}}, {"energy_eV": 300, "distance_Å": {"r²SCAN": 0.745, "LDA": 0.742, "PBE0": 0.745, "ωB97M-V": 0.746, "Hartree–Fock": 0.748, "MP2": 0.746, "CCSD(T)": 0.746, "ZBL": 0.761, "Kr–C": 0.771, "Molière": 0.84}, "formulas'_errors_in_%_of_r²SCAN's_distance": {"ZBL": 2.2, "Kr–C": 3.5, "Molière": 12.8}, "of_the_methods_but_Hartree–Fock": {"spread_in_%_of_r²SCAN's_distance": 0.5, "against_ZBL": "all stop the atoms closer together"}}, {"energy_eV": 1000, "distance_Å": {"r²SCAN": 0.523, "LDA": 0.522, "PBE0": 0.523, "ωB97M-V": 0.523, "Hartree–Fock": 0.523, "MP2": 0.523, "CCSD(T)": 0.523, "ZBL": 0.523, "Kr–C": 0.531, "Molière": 0.569}, "formulas'_errors_in_%_of_r²SCAN's_distance": {"ZBL": 0.1, "Kr–C": 1.6, "Molière": 8.9}, "of_the_methods_but_Hartree–Fock": {"spread_in_%_of_r²SCAN's_distance": 0.3, "against_ZBL": "all stop the atoms closer together"}}, {"energy_eV": 3000, "distance_Å": {"r²SCAN": 0.3513, "LDA": 0.3507, "PBE0": 0.3512, "ωB97M-V": 0.3513, "Hartree–Fock": 0.3516, "MP2": 0.3515, "CCSD(T)": 0.3515, "ZBL": 0.3514, "Kr–C": 0.356, "Molière": 0.3653}, "formulas'_errors_in_%_of_r²SCAN's_distance": {"ZBL": 0.0, "Kr–C": 1.3, "Molière": 4.0}, "of_the_methods_but_Hartree–Fock": {"spread_in_%_of_r²SCAN's_distance": 0.2, "against_ZBL": "they disagree on the sign"}}]}, "momentum_transfer_cross_section": {"about": "The classical scattering integral of 1 − cos θ over the impact area, at that energy in the centre-of-mass frame, by our own quadrature. A calculated curve counts only where it's positive, so the pair's attraction is left out. The nuclear stopping is the energy that the moving atom loses to one at rest, integrated over the impact area, and so is that area times half its loss in a head-on collision. It's for the elements' mean masses, and leaves out electronic stopping.", "values": [{"energy_eV": 100, "area_Å²": {"r²SCAN": 3.81, "LDA": 3.76, "PBE0": 3.82, "ωB97M-V": 3.83, "Hartree–Fock": 3.92, "MP2": 3.83, "CCSD(T)": 3.84, "ZBL": 3.9, "Kr–C": 3.98, "Molière": 4.57}, "formulas'_errors_in_%_of_r²SCAN's_area": {"ZBL": 2.4, "Kr–C": 4.5, "Molière": 20.1}, "nuclear_stopping": {"K on Ge": {"energy_in_the_laboratory_eV": 154, "eV_Å²": {"r²SCAN": 266.0, "ZBL": 273.0}}, "Ge on K": {"energy_in_the_laboratory_eV": 286, "eV_Å²": {"r²SCAN": 495.0, "ZBL": 507.0}}}}, {"energy_eV": 300, "area_Å²": {"r²SCAN": 2.18, "LDA": 2.16, "PBE0": 2.18, "ωB97M-V": 2.19, "Hartree–Fock": 2.21, "MP2": 2.19, "CCSD(T)": 2.19, "ZBL": 2.24, "Kr–C": 2.3, "Molière": 2.72}, "formulas'_errors_in_%_of_r²SCAN's_area": {"ZBL": 2.5, "Kr–C": 5.4, "Molière": 24.6}, "nuclear_stopping": {"K on Ge": {"energy_in_the_laboratory_eV": 461, "eV_Å²": {"r²SCAN": 458.0, "ZBL": 470.0}}, "Ge on K": {"energy_in_the_laboratory_eV": 857, "eV_Å²": {"r²SCAN": 851.0, "ZBL": 872.0}}}}, {"energy_eV": 1000, "area_Å²": {"r²SCAN": 1.08, "LDA": 1.07, "PBE0": 1.08, "ωB97M-V": 1.08, "Hartree–Fock": 1.08, "MP2": 1.08, "CCSD(T)": 1.08, "ZBL": 1.11, "Kr–C": 1.14, "Molière": 1.34}, "formulas'_errors_in_%_of_r²SCAN's_area": {"ZBL": 2.8, "Kr–C": 6.0, "Molière": 24.4}, "nuclear_stopping": {"K on Ge": {"energy_in_the_laboratory_eV": 1538, "eV_Å²": {"r²SCAN": 753.0, "ZBL": 775.0}}, "Ge on K": {"energy_in_the_laboratory_eV": 2858, "eV_Å²": {"r²SCAN": 1400.0, "ZBL": 1440.0}}}}, {"energy_eV": 3000, "area_Å²": {"r²SCAN": 0.53, "LDA": 0.528, "PBE0": 0.53, "ωB97M-V": 0.53, "Hartree–Fock": 0.531, "MP2": 0.531, "CCSD(T)": 0.531, "ZBL": 0.526, "Kr–C": 0.542, "Molière": 0.598}, "formulas'_errors_in_%_of_r²SCAN's_area": {"ZBL": -0.8, "Kr–C": 2.2, "Molière": 12.8}, "nuclear_stopping": {"K on Ge": {"energy_in_the_laboratory_eV": 4615, "eV_Å²": {"r²SCAN": 1110.0, "ZBL": 1100.0}}, "Ge on K": {"energy_in_the_laboratory_eV": 8573, "eV_Å²": {"r²SCAN": 2070.0, "ZBL": 2050.0}}}}]}, "electronic_states": {"about": "In r²SCAN. The screening is the energy as a share of the bare nuclei's repulsion. The spin is the excess of electrons with one spin over those with the other, or 2S. Where S² is well over S(S + 1), the determinant mixes several spin states, and its spin needn't be the true ground state's. Other methods' spins are given where their lowest configuration's differs. A dipole is positive if the second atom's end is. The next configuration's energy is over the lowest's, and is given only where one that was run lies within 1 eV. It has to differ in its numbers of σ, π, δ or φ electrons, or of doubly filled orbitals.", "values": [{"distance_Å": 0.2, "screening": 0.257, "electrons": "21 σ, 24 π, 6 δ", "spin": 3, "S²": 3.76, "highest_filled_level_eV": -4.91, "dipole_D": 0.08, "starts_tried": 16}, {"distance_Å": 0.25, "screening": 0.196, "electrons": "21 σ, 24 π, 6 δ", "spin": 3, "S²": 3.75, "highest_filled_level_eV": -4.37, "dipole_D": -0.81, "next_configuration_eV": 0.95, "starts_tried": 17}, {"distance_Å": 0.3, "screening": 0.152, "electrons": "21 σ, 24 π, 6 δ", "spin": 3, "S²": 3.75, "highest_filled_level_eV": -4.11, "dipole_D": -2.82, "spin_in_other_methods": {"LDA": 1, "PBE0": 1, "ωB97M-V": 1, "Hartree–Fock": 1, "MP2": 1, "CCSD(T)": 1}, "next_configuration_eV": 0.05, "starts_tried": 18}, {"distance_Å": 0.35, "screening": 0.121, "electrons": "22 σ, 24 π, 5 δ", "spin": 1, "S²": 0.75, "highest_filled_level_eV": -5.1, "dipole_D": -3.78, "starts_tried": 14}, {"distance_Å": 0.4, "screening": 0.0989, "electrons": "22 σ, 24 π, 5 δ", "spin": 1, "S²": 0.75, "highest_filled_level_eV": -4.86, "dipole_D": -4.88, "next_configuration_eV": 0.36, "starts_tried": 20}, {"distance_Å": 0.45, "screening": 0.0818, "electrons": "22 σ, 23 π, 6 δ", "spin": 3, "S²": 3.76, "highest_filled_level_eV": -3.36, "dipole_D": -4.35, "next_configuration_eV": 0.49, "starts_tried": 18}, {"distance_Å": 0.5, "screening": 0.066, "electrons": "24 σ, 22 π, 5 δ", "spin": 3, "S²": 3.77, "highest_filled_level_eV": -3.67, "dipole_D": -0.48, "spin_in_other_methods": {"ωB97M-V": 1, "CCSD(T)": 1}, "next_configuration_eV": 0.3, "starts_tried": 23}, {"distance_Å": 0.6, "screening": 0.0428, "electrons": "24 σ, 22 π, 5 δ", "spin": 3, "S²": 3.76, "highest_filled_level_eV": -3.25, "dipole_D": -2.64, "starts_tried": 18}, {"distance_Å": 0.7, "screening": 0.0296, "electrons": "24 σ, 22 π, 5 δ", "spin": 3, "S²": 3.76, "highest_filled_level_eV": -3.25, "dipole_D": -3.03, "starts_tried": 16}, {"distance_Å": 0.8, "screening": 0.0215, "electrons": "24 σ, 22 π, 5 δ", "spin": 3, "S²": 3.76, "highest_filled_level_eV": -2.81, "dipole_D": -3.32, "next_configuration_eV": 0.55, "starts_tried": 16}, {"distance_Å": 0.9, "screening": 0.016, "electrons": "24 σ, 23 π, 4 δ", "spin": 1, "S²": 0.76, "highest_filled_level_eV": -2.92, "dipole_D": -5.11, "spin_in_other_methods": {"Hartree–Fock": 3}, "next_configuration_eV": 0.33, "starts_tried": 14}, {"distance_Å": 1.0, "screening": 0.0119, "electrons": "24 σ, 23 π, 4 δ", "spin": 1, "S²": 0.76, "highest_filled_level_eV": -2.93, "dipole_D": -5.37, "starts_tried": 14}, {"distance_Å": 1.1, "screening": 0.00879, "electrons": "24 σ, 23 π, 4 δ", "spin": 1, "S²": 0.76, "highest_filled_level_eV": -2.94, "dipole_D": -5.63, "starts_tried": 14}, {"distance_Å": 1.2, "screening": 0.00642, "electrons": "24 σ, 23 π, 4 δ", "spin": 1, "S²": 0.76, "highest_filled_level_eV": -2.94, "dipole_D": -5.85, "starts_tried": 14}, {"distance_Å": 1.3, "screening": 0.00467, "electrons": "24 σ, 23 π, 4 δ", "spin": 1, "S²": 0.76, "highest_filled_level_eV": -2.94, "dipole_D": -6.02, "starts_tried": 14}, {"distance_Å": 1.4, "screening": 0.00341, "electrons": "24 σ, 23 π, 4 δ", "spin": 1, "S²": 0.76, "highest_filled_level_eV": -2.93, "dipole_D": -6.16, "starts_tried": 13}, {"distance_Å": 1.5, "screening": 0.0025, "electrons": "24 σ, 23 π, 4 δ", "spin": 1, "S²": 0.76, "highest_filled_level_eV": -2.91, "dipole_D": -6.26, "starts_tried": 13}, {"distance_Å": 1.6, "screening": 0.00184, "electrons": "24 σ, 23 π, 4 δ", "spin": 1, "S²": 0.76, "highest_filled_level_eV": -2.88, "dipole_D": -6.34, "starts_tried": 11}, {"distance_Å": 1.8, "screening": 0.000994, "electrons": "24 σ, 23 π, 4 δ", "spin": 1, "S²": 0.76, "highest_filled_level_eV": -2.81, "dipole_D": -6.46, "next_configuration_eV": 0.85, "starts_tried": 11}, {"distance_Å": 2.0, "screening": 0.000515, "electrons": "24 σ, 23 π, 4 δ", "spin": 1, "S²": 0.76, "highest_filled_level_eV": -2.73, "dipole_D": -6.67, "spin_in_other_methods": {"Hartree–Fock": 3}, "next_configuration_eV": 0.2, "starts_tried": 15}, {"distance_Å": 2.2, "screening": 0.000124, "electrons": "25 σ, 22 π, 4 δ", "spin": 3, "S²": 3.75, "highest_filled_level_eV": -3.07, "dipole_D": -6.01, "next_configuration_eV": 0.44, "starts_tried": 13}, {"distance_Å": 2.4, "screening": -0.000181, "electrons": "25 σ, 22 π, 4 δ", "spin": 3, "S²": 3.75, "highest_filled_level_eV": -3.27, "dipole_D": -7.21, "next_configuration_eV": 0.94, "starts_tried": 14}, {"distance_Å": 2.6, "screening": -0.000384, "electrons": "25 σ, 22 π, 4 δ", "spin": 3, "S²": 3.75, "highest_filled_level_eV": -3.41, "dipole_D": -8.02, "starts_tried": 14}]}, "convergence_with_the_basis": [{"distance_Å": 0.35, "r²SCAN_eV": {"double_zeta": 3059.3, "triple_zeta": 3027.3, "quadruple_zeta": 3024.2}, "triple_over_quadruple_in_%": 0.1}, {"distance_Å": 0.7, "r²SCAN_eV": {"double_zeta": 374.7, "triple_zeta": 369.7, "quadruple_zeta": 369.2}, "triple_over_quadruple_in_%": 0.1}, {"distance_Å": 1.3, "r²SCAN_eV": {"double_zeta": 31.94, "triple_zeta": 31.45, "quadruple_zeta": 31.32}, "triple_over_quadruple_in_%": 0.4}, {"distance_Å": 2.0, "r²SCAN_eV": {"double_zeta": 2.352, "triple_zeta": 2.256, "quadruple_zeta": 2.232}, "triple_over_quadruple_in_%": 1.1}], "against_VASP": {"about": "How close VASP's PAW files can come. These are other runs than those above: r²SCAN without spin and with Fermi smearing of 0.3 eV, for the pair and its atoms, so that both codes treat spin and occupations alike. The values are free energies. VASP had its PBE-made files, a cubic box of 11 Å and the stated cutoff. Its error is against PySCF with all electrons, and includes those of its frozen cores, its overlapping spheres, its cutoff and its box, and that of PySCF's basis. The box's reached 3.5% in tests with Cs, at 3 eV. VASP's error is given as a percentage only where the all-electron repulsion is over 3 eV. A null is a run that didn't converge or finish, as VASP's may not where its spheres overlap far.", "values": [{"distance_Å": 0.8, "all_electrons_eV": 235.4, "VASP_eV": {"K_pv and Ge at 400 eV": 109.1, "K_sv and Ge_d at 400 eV": 302.4, "K_sv_GW and Ge_sv_GW at 900 eV": 349.4}, "error_in_%": {"K_pv and Ge at 400 eV": -53.7, "K_sv and Ge_d at 400 eV": 28.5, "K_sv_GW and Ge_sv_GW at 900 eV": 48.4}}, {"distance_Å": 0.9, "all_electrons_eV": 155.8, "VASP_eV": {"K_pv and Ge at 400 eV": 73.11, "K_sv and Ge_d at 400 eV": 185.2, "K_sv_GW and Ge_sv_GW at 900 eV": 207.3}, "error_in_%": {"K_pv and Ge at 400 eV": -53.1, "K_sv and Ge_d at 400 eV": 18.8, "K_sv_GW and Ge_sv_GW at 900 eV": 33.0}}, {"distance_Å": 1.0, "all_electrons_eV": 104.3, "VASP_eV": {"K_pv and Ge at 400 eV": 49.17, "K_sv and Ge_d at 400 eV": 115.9, "K_sv_GW and Ge_sv_GW at 900 eV": 124.1}, "error_in_%": {"K_pv and Ge at 400 eV": -52.9, "K_sv and Ge_d at 400 eV": 11.0, "K_sv_GW and Ge_sv_GW at 900 eV": 19.0}}, {"distance_Å": 1.1, "all_electrons_eV": 69.76, "VASP_eV": {"K_pv and Ge at 400 eV": 33.59, "K_sv and Ge_d at 400 eV": 74.28, "K_sv_GW and Ge_sv_GW at 900 eV": 75.84}, "error_in_%": {"K_pv and Ge at 400 eV": -51.8, "K_sv and Ge_d at 400 eV": 6.5, "K_sv_GW and Ge_sv_GW at 900 eV": 8.7}}, {"distance_Å": 1.2, "all_electrons_eV": 46.58, "VASP_eV": {"K_pv and Ge at 400 eV": 23.69, "K_sv and Ge_d at 400 eV": 48.37, "K_sv_GW and Ge_sv_GW at 900 eV": 47.84}, "error_in_%": {"K_pv and Ge at 400 eV": -49.1, "K_sv and Ge_d at 400 eV": 3.8, "K_sv_GW and Ge_sv_GW at 900 eV": 2.7}}, {"distance_Å": 1.3, "all_electrons_eV": 31.21, "VASP_eV": {"K_pv and Ge at 400 eV": 17.45, "K_sv and Ge_d at 400 eV": 31.87, "K_sv_GW and Ge_sv_GW at 900 eV": 31.29}, "error_in_%": {"K_pv and Ge at 400 eV": -44.1, "K_sv and Ge_d at 400 eV": 2.1, "K_sv_GW and Ge_sv_GW at 900 eV": 0.3}}, {"distance_Å": 1.4, "all_electrons_eV": 21.06, "VASP_eV": {"K_pv and Ge at 400 eV": 13.36, "K_sv and Ge_d at 400 eV": 21.33, "K_sv_GW and Ge_sv_GW at 900 eV": 21.06}, "error_in_%": {"K_pv and Ge at 400 eV": -36.6, "K_sv and Ge_d at 400 eV": 1.3, "K_sv_GW and Ge_sv_GW at 900 eV": 0.0}}, {"distance_Å": 1.5, "all_electrons_eV": 14.33, "VASP_eV": {"K_pv and Ge at 400 eV": 10.45, "K_sv and Ge_d at 400 eV": 14.52, "K_sv_GW and Ge_sv_GW at 900 eV": 14.41}, "error_in_%": {"K_pv and Ge at 400 eV": -27.1, "K_sv and Ge_d at 400 eV": 1.3, "K_sv_GW and Ge_sv_GW at 900 eV": 0.5}}, {"distance_Å": 1.6, "all_electrons_eV": 9.822, "VASP_eV": {"K_pv and Ge at 400 eV": 8.166, "K_sv and Ge_d at 400 eV": 10.03, "K_sv_GW and Ge_sv_GW at 900 eV": 9.931}, "error_in_%": {"K_pv and Ge at 400 eV": -16.9, "K_sv and Ge_d at 400 eV": 2.1, "K_sv_GW and Ge_sv_GW at 900 eV": 1.1}}, {"distance_Å": 1.8, "all_electrons_eV": 4.618, "VASP_eV": {"K_pv and Ge at 400 eV": 4.686, "K_sv and Ge_d at 400 eV": 4.811, "K_sv_GW and Ge_sv_GW at 900 eV": 4.709}, "error_in_%": {"K_pv and Ge at 400 eV": 1.5, "K_sv and Ge_d at 400 eV": 4.2, "K_sv_GW and Ge_sv_GW at 900 eV": 2.0}}, {"distance_Å": 2.0, "all_electrons_eV": 2.034, "VASP_eV": {"K_pv and Ge at 400 eV": 2.331, "K_sv and Ge_d at 400 eV": 2.16, "K_sv_GW and Ge_sv_GW at 900 eV": 2.103}}, {"distance_Å": 2.2, "all_electrons_eV": 0.641, "VASP_eV": {"K_pv and Ge at 400 eV": 0.862, "K_sv and Ge_d at 400 eV": 0.736, "K_sv_GW and Ge_sv_GW at 900 eV": 0.708}}]}, "run_times": ["a free atom's levels in PySCF, in r²SCAN and then Hartree–Fock, to choose its frozen core, 2 runs (1 atoms): 3 s each on 16 vCPUs (AMD EPYC).", "all-electron runs of a free atom in PySCF: a search of its configurations in r²SCAN, and then LDA, PBE0, ωB97M-V, Hartree–Fock, MP2 and CCSD(T), 2 runs (1 atoms): 12 to 30 s each on 16 vCPUs (AMD EPYC).", "all-electron runs of the pair at each distance in PySCF: a search of its configurations in r²SCAN, and then LDA, PBE0, ωB97M-V, Hartree–Fock, MP2 and CCSD(T) (2 atoms): 2,309 s on 32 vCPUs (Intel Xeon).", "a search of the pair's configurations, in all-electron Hartree–Fock in PySCF (2 atoms): 475 s on 16 vCPUs (Intel Xeon).", "all-electron r²SCAN single points without spin in PySCF, of the pair and its atoms (2 atoms): 73 s on 16 vCPUs (Intel Xeon)."]}